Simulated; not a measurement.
{"formula": "Er3Ru2Ge3", "space_group": "Cmcm", "property": "relaxed structure and formation energy", "method": {"name": "r²SCAN", "program": "our DFT code", "known_error": "On compounds of trivalent lanthanides with 4f in the core in our tests, it missed measured volumes by 1.5% and five formation enthalpies by 0.1 eV per atom on average."}, "notes": ["A learned potential took the relaxation's first steps, and DFT finished it. No distortion of lower symmetry was looked for, except any that an order of spins or orbitals brings, so the crystal may be unstable against one.", "The hull is built from a list of measured and predicted phases of these elements, in the same method. Most of those were relaxed by a learned potential and then loosely by DFT, which in a few left the potential's cell as it was.", "The states at the Fermi level are averaged over about 0.1 eV.", "A label such as Er1 counts that element's sites, in the structure's order.", "Our list of phases has no other structure of this formula, so none was compared.", "Er is calculated as trivalent, with its 4f electrons held in the core, so their moment and levels are left out. Its PAW file is pslibrary's, regenerated with an added f projector that was set by agreement with VASP."], "structure": {"cell": {"a": 4.221, "b": 10.698, "c": 13.786}, "sites": [["Er", "4c", 0, 0.1472, 0.25], ["Er", "8f", 0, 0.4211, 0.1125], ["Ru", "8f", 0, 0.2869, 0.5824], ["Ge", "4c", 0, 0.8372, 0.25], ["Ge", "8f", 0, 0.1157, 0.0407]], "relaxed_in": "r²SCAN", "before_relaxation": {"source": "a calculated one from the Materials Project", "space_group": "Cmcm", "cell": {"a": 4.223, "b": 10.711, "c": 13.791}, "sites": [["Er", "4c", 0, 0.1475, 0.25], ["Er", "8f", 0, 0.4214, 0.1128], ["Ru", "8f", 0, 0.2869, 0.5826], ["Ge", "4c", 0, 0.8371, 0.25], ["Ge", "8f", 0, 0.1161, 0.0406]]}}, "values": {"formation_energy_eV_per_atom": -0.858, "energy_above_hull_meV_per_atom": null, "band_gap_eV": 0.0, "states_at_fermi_level_per_eV_per_atom": 0.36, "unenhanced_sommerfeld_coefficient_mJ_per_K2_per_mol_of_atoms": 0.85, "density_g_per_cm3": 9.83, "volume_Å3_per_atom": 19.46, "magnetic_order_without_4f_moments": "none", "dimensions_of_bonding": 3, "is_polar": false, "nearest_neighbours_Å": {"Ru–Ge": 2.42, "Er–Ge": 2.91}, "neighbours": {"Er1": "5 Ge (2 at 2.91, 2 at 2.93 and 1 at 3.32 Å), 4 Ru at 3.21 Å and 6 Er (2 at 3.49 and 4 at 3.73 Å)", "Er2": "7 Ge at 2.98 to 3.41 Å, 4 Ru (1 at 3.05, 2 at 3.09 and 1 at 3.15 Å) and 5 Er at 3.49 to 3.79 Å", "Ru": "4 Ge (2 at 2.42, 1 at 2.50 and 1 at 2.66 Å), 6 Er at 3.05 to 3.21 Å and 2 Ru at 3.20 Å", "Ge1": "2 Ru at 2.66 Å and 7 Er (2 at 2.93, 4 at 2.98 and 1 at 3.32 Å)", "Ge2": "3 Ru (2 at 2.42 and 1 at 2.50 Å), 1 Ge at 2.72 Å and 5 Er (1 at 2.91, 2 at 3.01 and 2 at 3.13 Å) [1 more Er at 3.41 Å]"}, "lowest_mixture_of_other_formulas": null, "energy_above_that_mixture_meV_per_atom": null}, "notes_on_the_results": {"notes": ["The formation energy is relative to hcp Er (with weak ferromagnetic 5d moments in r²SCAN; another order or stacking of that metal may lie slightly lower), hcp Ru and diamond Ge.", "The relaxed crystal is itself among the listed phases, one from the Materials Project, and the Materials Project or the COD lists a sample in its space group.", "Formation energies here have false steps from one lanthanide to the next. The energy above the hull mostly cancels these steps. These calculations overstate the lanthanides' contraction. In our r²SCAN tests against measured cells, insulators' volumes were typically 2% too large with Pr or Nd and 1 to 2% too small with Dy to Tm, against 0.5% too large with Y, La or Lu.", "No lower state came from starting with parallel or opposed spins.", "In r²SCAN the crystal came out without moments, but a metal with much Er can have a lower state with weak 5d moments, as the element has. Its formation energy, and any height above the hull, would then be slightly too high."]}, "run_times": {"relaxation_and_ground_state": ["The learned potential PET-OMat, first guess at the structure, which DFT may not use (16 atoms): 8 s on 4 vCPUs (Intel Xeon).", "Our DFT code, r²SCAN single point, 3 runs (16 atoms): from 23 s (120 k-points, light settings) to 53 s (40 k-points, spin-polarised) on 4 vCPUs, summing to 1.8 min.", "Our DFT code, r²SCAN single point, 9 runs: from 14 s (16 atoms, 120 k-points, spin-polarised, light settings) to 4.2 min (32 atoms, 90 k-points, spin-polarised, light settings) on 16 vCPUs, summing to 12 min.", "Our DFT code, r²SCAN relaxation (16 atoms, 180 k-points, 8 steps): 96 s on 16 vCPUs (AMD EPYC).", "Our DFT code, r²SCAN single point with band energies (16 atoms, 180 k-points, bands at 150 k-points): 26 s on 16 vCPUs (AMD EPYC).", "Together these used 3.9 vCPU-hours."]}}